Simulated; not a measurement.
{"formula": "C22H27CoO6Ti", "space_group": "P1", "property": "Bader charges", "method": {"name": "r²SCAN+rVV10, with Bader's analysis of the density", "program": "our DFT code", "known_error": "In our tests on over 100 crystals, our DFT code's and VASP's mean charges of an element differed by 0.01 e in the median, and by about 0.3 e at most, in perchlorates, where our DFT code's match a calculation with all the electrons."}, "notes": ["Sites are numbered by element in the order of the structure's list, and are given only where an element's atoms differ by 0.05 e or more.", "A Bader charge is not an oxidation state: in a salt it's usually smaller, and in an alloy it also counts how the atoms share the space.", "Our own script averages the atoms' charges, and gives any maximum of the density on a bond between two like atoms of a non-metal or metalloid to those atoms.", "The remaining notes are on the crystal's structure and ground state.", "In a crystal of molecules, the gap in r²SCAN+rVV10 was typically 35 to 45% narrower than by G₀W₀ in our tests."], "structure": {"cell": {"a": 7.44, "b": 9.414, "c": 9.44, "alpha": 112.07, "beta": 97.01, "gamma": 112.53}, "sites": [["Ti", "1a", 0.0064, -0.0029, -0.0001], ["Co", "1a", 0.1245, 0.7388, 0.4232], ["H", "1a", 0.0555, 0.3291, 0.3117], ["H", "1a", 0.0846, 0.3611, 0.0542], ["H", "1a", 0.1222, 0.1651, 0.7793], ["H", "1a", 0.1616, 0.2623, 0.4396], ["H", "1a", 0.2257, 0.7778, 0.9491], ["H", "1a", 0.2738, 0.9721, 0.2551], ["H", "1a", 0.2905, 0.9772, 0.8], ["H", "1a", 0.389, 0.3, 0.3005], ["H", "1a", 0.3997, 0.3026, 0.0221], ["H", "1a", 0.4154, 0.4108, 0.8109], ["H", "1a", 0.4559, 0.6258, 0.8786], ["H", "1a", 0.5579, 0.5668, 1.0139], ["H", "1a", 0.551, 0.8547, 0.8274], ["H", "1a", 0.5807, 0.3996, 0.5918], ["H", "1a", 0.5754, 0.5968, 0.6311], ["H", "1a", 0.6068, 0.9823, 0.4152], ["H", "1a", 0.6277, 0.9138, 0.1438], ["H", "1a", 0.7268, 0.1693, 0.0809], ["H", "1a", 0.7393, 0.2444, 0.3767], ["H", "1a", 0.7243, 0.3522, 0.8155], ["H", "1a", 0.7725, 0.8216, 0.2045], ["H", "1a", 0.8078, 0.5843, 0.629], ["H", "1a", 0.7981, 0.8517, 0.6424], ["H", "1a", 0.8582, 0.0151, 0.4848], ["H", "1a", 0.8744, 0.5335, 1.0066], ["H", "1a", 0.9126, 0.3119, 0.5628], ["H", "1a", 0.9635, 0.5147, 0.8376], ["C", "1a", -0.0037, 0.126, 0.8257], ["C", "1a", 0.0216, 0.2352, 0.3585], ["C", "1a", 0.1823, 0.665, 0.5571], ["C", "1a", 0.2303, 0.963, 0.5175], ["C", "1a", 0.2322, 0.6854, 0.2696], ["C", "1a", 0.2743, 0.915, 0.0053], ["C", "1a", 0.2999, 0.0173, 0.1663], ["C", "1a", 0.3025, 0.0193, 0.9257], ["C", "1a", 0.3554, 0.1892, 0.1894], ["C", "1a", 0.362, 0.191, 0.0427], ["C", "1a", 0.5257, 0.5463, 0.8901], ["C", "1a", 0.6682, 0.5404, 0.6619], ["C", "1a", 0.6929, 0.9629, 0.8491], ["C", "1a", 0.7197, 0.5881, 0.8403], ["C", "1a", 0.7596, 0.0313, 0.4032], ["C", "1a", 0.7592, 0.9393, 0.2332], ["C", "1a", 0.787, 0.1278, 0.9833], ["C", "1a", 0.8278, 0.4915, 0.8774], ["C", "1a", 0.8524, 0.2201, 0.4354], ["C", "1a", 0.8238, 0.9604, 0.7524], ["C", "1a", 0.8579, 0.6463, 0.3514], ["C", "1a", 0.9762, 0.2289, 0.9704], ["O", "1a", 0.2185, 0.6154, 0.6471], ["O", "1a", 0.3047, 0.1136, 0.579], ["O", "1a", 0.3088, 0.6569, 0.1697], ["O", "1a", 0.6812, 0.5884, 0.3092], ["O", "1a", 0.8549, 0.7697, 0.9326], ["O", "1a", 0.9454, 0.0625, 0.2232]], "relaxed_in": "r²SCAN+rVV10", "starting_structure": "a measured one from the Crystallography Open Database"}, "values": {"mean_charges_e": {"Ti": 1.98, "Co": 0.59, "H": 0.06, "C": 0.14, "O": -1.2}, "charges_of_unlike_sites_e": {"H1": 0.05, "H2": 0.1, "H3": 0.09, "H4": 0.05, "H5": 0.1, "H6": 0.1, "H7": 0.1, "H8": 0.09, "H9": 0.09, "H10": 0.02, "H11": 0.02, "H12": 0.02, "H13": 0.1, "H14": 0.02, "H15": 0.02, "H16": 0.05, "H17": 0.04, "H18": 0.09, "H19": 0.02, "H20": 0.02, "H21": 0.08, "H22": 0.02, "H23": 0.1, "H24": 0.02, "H25": 0.02, "H26": 0.05, "H27": 0.01, "C1": -0.17, "C2": 0.39, "C3": 0.87, "C4": 0.86, "C5": 0.88, "C6": -0.14, "C7": -0.16, "C8": -0.21, "C9": -0.17, "C10": -0.14, "C11": -0.02, "C12": -0.02, "C13": -0.13, "C14": 0.55, "C15": 0.02, "C16": 0.39, "C17": -0.15, "C18": -0.02, "C19": 0.02, "C20": -0.17, "C21": 0.88, "C22": -0.18, "O1": -1.25, "O2": -1.26, "O3": -1.24, "O4": -1.24, "O5": -1.12, "O6": -1.12}, "mean_basin_volumes_Å3": {"Ti": 8.3, "Co": 13.5, "H": 6.5, "C": 10.2, "O": 17.1}}, "ground_state": {"method": "r²SCAN+rVV10", "program": "our DFT code", "energy_above_hull_meV_per_atom": 217, "magnetic_order": "none"}, "notes_on_the_results": {"notes": ["The basins leave out 3% of the cell, where the density is under 0.001 electrons per bohr³.", "The remaining notes are on the crystal's structure and ground state.", "Its volume ends 6% smaller than in the measured structure from which it began. The calculation leaves out thermal and zero-point expansion."]}, "run_times": {"this_property": ["Our DFT code, r²SCAN+rVV10 single point with Bader charges (57 atoms, 80 k-points): 59 s on 16 vCPUs (AMD EPYC)."]}}